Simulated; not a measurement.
{"formula": "Ge4Se9", "space_group": "Pca2_1", "property": "large polarons", "method": {"name": "r²SCAN+rVV10, by Fröhlich's model and Feynman's solution of it, from the band masses, the Born charges and the vibrations at Γ, with the response to a field in r²SCAN", "program": "dft", "known_error": "In our tests on six simple semiconductors and halides, the electrons' coupling lay within 20% of the value that follows from measurements in five (listed by Devreese, arXiv:cond-mat/0004497) and was half of it in CuCl (whose measured phonon we took from memory), and holes, edges of d or f bands and compounds of Pb, Bi or Po weren't tested."}, "notes": ["Spin–orbit coupling is left out. Where an edge is made of the levels of Se, other than s levels, it can change that carrier's mass severalfold, and the other values change with the mass.", "Masses are in electron masses, at the polar phonons' energy from each band edge, and α is the Fröhlich coupling. The model leaves out short-range forces, which can trap a carrier whatever its α.", "The remaining notes are on the crystal's structure and ground state.", "The gap in r²SCAN+rVV10 is typically 20 to 30% too narrow, by our tests."], "caution": "Some of these results are doubtful; see the notes after them.", "values": {"electron_frohlich_coupling": null, "electron_polaron_binding_meV": null, "electron_polaron_mass_m_e": null, "hole_frohlich_coupling": null, "hole_polaron_binding_meV": null, "hole_polaron_mass_m_e": null, "mean_longitudinal_polar_phonon_meV": null}, "structure": {"cell": {"a": 17.842, "b": 7.03, "c": 12.094}, "sites": [["Ge", "4a", 0.0418, 0.1752, 0], ["Ge", "4a", 0.145, 0.6793, 0.498], ["Ge", "4a", 0.1691, 0.8101, 0.9217], ["Ge", "4a", 0.2261, 0.308, 0.934], ["Se", "4a", 0.0082, 0.329, 0.8312], ["Se", "4a", 0.0436, 0.8386, 0.9793], ["Se", "4a", 0.0525, 0.7569, 0.6317], ["Se", "4a", 0.1093, 0.8286, 0.3295], ["Se", "4a", 0.149, 0.2954, 0.0922], ["Se", "4a", 0.1466, 0.341, 0.4809], ["Se", "4a", 0.1774, 0.5366, 0.8083], ["Se", "4a", 0.2157, 0.0538, 0.8058], ["Se", "4a", 0.2432, 0.7878, 0.0811]], "relaxed_in": "r²SCAN+rVV10", "starting_structure": "a measured one from the Crystallography Open Database"}, "ground_state": {"method": "r²SCAN+rVV10", "program": "dft", "energy_above_hull_meV_per_atom": 6, "magnetic_order": "none"}, "notes_on_the_results": {"notes": ["A polar vibration is so soft that the coupling depends on small errors in the forces. The lowest polar one lies at 16 cm⁻¹, and its kinetic energy is 79% Se and 21% Ge. Adding (2.5 meV)² to the square of each vibration's energy changes the coupling by more than our limit of 8%.", "ε∞ is 6.10 and ε₀ is 8.11, and 1/ε∞ − 1/ε₀, as a mean over directions, is 0.0390. The longitudinal polar modes that screen most lie between 5 and 38 meV. One mean stands for them only roughly. Of all this, only ε∞ counts as a value.", "Electrons, at Γ: the conductivity mass is 0.78, and α uses ⟨√m⟩² = 0.87. Summed over the polar modes, α is 1.07, and with a mean phonon of 19 meV the length √(ħ/2mω) is 15.2 Å. The polaron is bound by 20.3 meV, and its mass is 0.98. With the band's anisotropy, the coupling is taken to add to the polaron's mass as α = 1.25 would in a round band. By direction and band, the masses run from about 0.40 to 1.9 or more, so one mass stands for them only roughly. None of these numbers for the electrons counts as a value, since they rest on that soft vibration.", "Holes, at Γ: the conductivity mass is 1.2, and α uses ⟨√m⟩² = 1.8, over 2 bands. Summed over the polar modes, α is 1.45, and with a mean phonon of 19 meV the length √(ħ/2mω) is 10.6 Å. The polaron is bound by 27.7 meV, and its mass is 1.7. With the band's anisotropy, the coupling is taken to add to the polaron's mass as α = 1.85 would in a round band. By direction and band, the masses run from about 0.59 to 30 or more, so one mass stands for them only roughly. None of these numbers for the holes counts as a value, since they rest on that soft vibration.", "The lowest vibration at Γ, at 16 cm⁻¹, is too near zero to tell whether the crystal would distort."]}, "run_times": {"this_property": ["r²SCAN+rVV10 finite-difference Γ-point phonons with their ground state (52 atoms, 12 k-points): 91 min on 16 vCPUs (Intel Xeon).", "r²SCAN DFPT permittivity and Born charges with their ground state (52 atoms, 12 k-points, further k-points of its own for the field's response): 10 s on one H100 GPU.", "r²SCAN+rVV10 single point with band energies (52 atoms, 8 k-points, bands at 56 k-points): 4.7 min on 16 vCPUs (Intel Xeon).", "Together these used 26 vCPU-hours and 10 s of an H100."]}}